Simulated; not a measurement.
{"formula": "RbAgZnCl4", "space_group": "P2_1/m", "property": "relaxed structure and formation energy", "method": {"name": "r²SCAN+rVV10", "program": "dft"}, "notes": ["A learned potential took the relaxation's first steps, and DFT finished it. No distortion of lower symmetry was looked for, except any that an order of spins or orbitals brings, so the crystal may be unstable against one.", "The hull is built from a list of measured and predicted phases of these elements, in the same method. Most of those were relaxed by a learned potential and then loosely by DFT, which in a few left the potential's cell as it was.", "In our tests the cohesive energies of 22 transition metals missed by 0.4 eV per atom on average, and a compound carries its elements' errors in proportion.", "A label such as Cl1 counts that element's sites, in the structure's order.", "The formation energy is relative to bcc Rb, fcc Ag, hcp Zn and Cl₂ molecules.", "Our list of phases has no other structure of this formula, so none was compared.", "r²SCAN+rVV10 puts Cu's and Ag's filled d levels too high, so such a compound's gap is typically 1 to 2 eV too narrow, and can close."], "structure": {"cell": {"a": 6.188, "b": 6.965, "c": 8.809, "beta": 107.67}, "sites": [["Rb", "2e", 0.2458, 0.25, 0.4331], ["Ag", "2e", 0.3156, 0.25, 0.9684], ["Zn", "2e", 0.7094, 0.25, 0.8194], ["Cl", "2e", 0.8509, 0.25, 0.6131], ["Cl", "2e", 0.9618, 0.25, 0.0615], ["Cl", "4f", 0.4582, -0.0006, 0.7819]], "relaxed_in": "r²SCAN+rVV10", "before_relaxation": {"source": "a calculated one from the Alexandria database", "space_group": "P2_1/m", "cell": {"a": 6.528, "b": 7.35, "c": 8.879, "beta": 105.6}, "sites": [["Rb", "2e", 0.2464, 0.25, 0.4347], ["Ag", "2e", 0.3391, 0.25, 0.9801], ["Zn", "2e", 0.7251, 0.25, 0.8153], ["Cl", "2e", 0.836, 0.25, 0.5944], ["Cl", "2e", 0.9763, 0.25, 0.0461], ["Cl", "4f", 0.482, 0.0111, 0.7892]]}}, "values": {"formation_energy_eV_per_atom": -1.476, "energy_above_hull_meV_per_atom": 17, "cohesive_energy_eV_per_atom": 3.04, "band_gap_eV": 3.55, "gap_is_direct": false, "least_direct_gap_eV": 3.58, "density_g_per_cm3": 3.68, "volume_Å3_per_atom": 25.84, "magnetic_order": "none", "dimensions_of_bonding": 3, "is_polar": false, "nearest_neighbours_Å": {"Zn–Cl": 2.23, "Ag–Cl": 2.56, "Rb–Cl": 3.21}, "neighbours": {"Rb": "9 Cl at 3.21 to 3.60 Å", "Ag": "5 Cl (1 at 2.56, 2 at 2.72 and 2 at 2.82 Å) [distorted AgCl₅ square pyramid]", "Zn": "4 Cl (1 at 2.23, 1 at 2.24 and 2 at 2.29 Å) [ZnCl₄ tetrahedron, angles 99 to 116°]", "Cl1": "1 Zn at 2.24 Å and 4 Rb (1 at 3.29, 2 at 3.54 and 1 at 3.60 Å)", "Cl2": "1 Zn at 2.23 Å, 1 Ag at 2.56 Å (Zn–Cl–Ag 96°) and 1 Rb at 3.21 Å", "Cl3": "1 Zn at 2.29 Å, 2 Ag at 2.72 and 2.82 Å and 2 Rb at 3.43 and 3.47 Å"}, "shortest_distances_of_other_pairs_Å": {"Ag–Zn": 3.1, "Rb–Zn": 3.73}, "lowest_mixture_of_other_formulas": [{"formula": "Rb2ZnCl4", "space_group": "Pnma", "share_of_atoms": 0.5, "formation_energy_eV_per_atom": -1.991, "structure_is_from": "the Materials Project"}, {"formula": "AgCl", "space_group": "Fm-3m", "share_of_atoms": 0.286, "formation_energy_eV_per_atom": -0.673, "structure_is_from": "the Materials Project"}, {"formula": "ZnCl2", "space_group": "P4_2/nmc", "share_of_atoms": 0.214, "formation_energy_eV_per_atom": -1.424, "structure_is_from": "the Materials Project"}], "energy_above_that_mixture_meV_per_atom": 17}, "notes_on_the_results": {"notes": ["Through its 5 Cl, Ag shares edges with 2 Ag and 1 Zn, and corners with 3 Zn. Through its 4 Cl, Zn shares an edge with 1 Ag, and corners with 3 Ag. That count leaves out Rb.", "No moments survive from a start with parallel spins.", "The band gap is indirect, from the zone-boundary point k = (0, 0, 0.5) to Γ. The least direct gap lies at Γ. Here k is in the reciprocal axes of the conventional cell."], "on_the_method": {"known_error": "On compounds with a large volume per atom in our tests, it missed measured formation enthalpies by 0.06 eV per atom and volumes by 1.7% on average. Its competing phases and elements may have used any of our builds. Put on one zero, their energies agreed within 0.13 meV per atom in nine of ten, but about one magnetic run in fifty ended in another state."}}, "run_times": {"relaxation_and_ground_state": ["The learned potential PET-MAD, first guess at the structure, which DFT may not use (14 atoms): 12 s on 4 vCPUs (Intel Xeon).", "r²SCAN+rVV10 single point (14 atoms, 24 k-points, spin-polarised): 22 s on 4 vCPUs (Intel Xeon).", "r²SCAN+rVV10 single point (14 atoms, 120 k-points): 12 s on 16 vCPUs (Intel Xeon).", "r²SCAN+rVV10 relaxation (14 atoms, 24 k-points, 6 steps): 9 s on 16 vCPUs (Intel Xeon).", "r²SCAN+rVV10 single point with band energies, 2 runs (14 atoms, 24 k-points): 6 s (bands at 35 k-points) and 7 s (bands at 85 k-points) on 16 vCPUs.", "Together these used 11 vCPU-minutes."]}}